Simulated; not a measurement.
{"formula": "HgCdS2", "space_group": "Pna2_1", "property": "point defect", "of": {"defect": "Li on Cd's site"}, "method": {"name": "r²SCAN+rVV10 supercell at one k-point, searched from several starting structures in PBEsol, corrected for its size, and set against HSE06's band edges", "program": "VASP 6.6.1, with our DFT code for the band edges and the permittivity, and pydefect 0.10.1 for the correction", "known_error": "Twenty-four acceptors' levels were 0.26 eV from measured ones on average, and mostly too deep; formation energies were 0.5 eV off for Schottky and Frenkel pairs, nearly all in halides, and a like calculation of neutral oxygen vacancies was 0.8 eV off."}, "notes": ["Charges from +1 to −1 were calculated, in a supercell of 48 atoms whose images lie 9.9 Å apart. There, at one mean-value k-point, away from Γ, VASP relaxed ten defect structures with PBEsol, and then, with r²SCAN+rVV10, the best at each charge that the defect held. A relaxation stops, often at its first step in the second functional, once it is predicted to gain under 4 meV more in the first or 8 meV in the second, and that gain is counted. One that runs out of steps may have up to 50 meV left. The size correction (after Kumagai and Oba) uses a static permittivity of 12.5 to 13.8 by axis.", "This Li has no valence electron left to give once the defect's charge is −1, so at +1 the further holes are on the host's atoms. Only the nearest neighbours are listed, so longer bonds may be left out.", "The remaining notes are on the crystal's structure and ground state.", "Without spin–orbit coupling, a narrow gap in r²SCAN+rVV10 of a compound of Sb, Te, Hg or Tl can be too wide as well as too narrow."], "values": {"host_band_gap_eV": 1.32, "stable_charges": [1, -1], "transition_levels": [{"charges": "+1/-1", "above_valence_band_eV": 0.17, "below_conduction_band_eV": 1.16}], "formation_energy_with_fermi_level_at_valence_band_top_eV": {"+1": 0.74, "-1": 1.07}, "formation_energy_with_fermi_level_in_mid_gap_eV": 0.41, "growth_for_these_energies": {"favours_the_defect": "most", "chemical_potentials_from_elements_at_0_K_eV": {"Li": -2.27, "Cd": -1.57}, "in_equilibrium_with": ["the phases into which the crystal would decompose, in its place", "elemental S", "solid CdS from the Materials Project", "solid Li₂S from the Materials Project"]}}, "structure": {"cell": {"a": 7.2, "b": 8.304, "c": 6.777}, "sites": [["Hg", "4a", 0.0834, 0.1245, 0], ["Cd", "4a", 0.0838, 0.6245, 0.0002], ["S", "4a", 0.0821, 0.6237, 0.6261], ["S", "4a", 0.0844, 0.1269, 0.6224]], "relaxed_in": "r²SCAN+rVV10", "starting_structure": "a calculated one from the Alexandria database"}, "ground_state": {"method": "r²SCAN+rVV10", "program": "our DFT code", "energy_above_hull_meV_per_atom": 25, "magnetic_order": "none"}, "notes_on_the_results": {"notes": ["Aligned by the mean electrostatic potential, HSE06's valence-band top lies 0.35 eV below r²SCAN+rVV10's, and its conduction-band bottom 0.29 eV above r²SCAN+rVV10's, whose gap is 0.69 eV with the supercell's settings. These values leave out spin–orbit coupling, which narrows the ground state's gap by 0.03 eV. Unless it is said below, a deep level stays put while those edges move, so its depth changes by that edge's shift.", "The level (+1/−1) takes more than one electron at once (negative U), and there the charge 0 lies 0.12 eV higher by a hydrogen-like estimate.", "At a charge of −1, it has 4 S at 2.43 Å, where Cd had 4 S at 2.53 Å. At a charge of +1, it has 4 S at 2.31 to 2.42 Å, where Cd had 4 S at 2.53 Å, and lies 0.4 Å off the site, and 2 S atoms have moved 1.0 to 1.1 Å off their sites, and two S have formed a bond of 2.10 Å.", "These energies put the crystal 25 meV per atom above its competing phases of other formulas, which is within the functional's error, so it is taken as level with them, which narrows the chemical potentials' range or fixes them.", "With the Fermi level less than 0.25 eV below the conduction-band bottom its energy is below zero, so it would form until it had pushed the Fermi level back."]}, "run_times": {"this_property": ["Our DFT code, r²SCAN single point, 2 runs (16 atoms): 27 s (36 k-points) and 38 s (96 k-points) on 4 vCPUs (AMD EPYC).", "Our DFT code, r²SCAN single point with band energies (16 atoms, 72 k-points, bands at 93 k-points): 34 s on 16 vCPUs (AMD EPYC).", "Our DFT code, r²SCAN single point with band energies (16 atoms, 72 k-points, bands at 4 k-points): 43 s on 4 vCPUs (AMD EPYC).", "Our DFT code, HSE06 single point (16 atoms, 54 k-points): 2.0 min on 32 vCPUs (AMD EPYC).", "Our DFT code, r²SCAN single point with band energies (16 atoms, 54 k-points, bands at 4 k-points): 18 s on 4 vCPUs (AMD EPYC).", "Our DFT code, r²SCAN DFPT Γ-point phonons, permittivity and Born charges with their ground state (16 atoms, 96 k-points, further k-points of its own for the field's response): 5.4 min on 16 vCPUs (AMD EPYC).", "pydefect, finite-size charge corrections, 9 runs: 2 to 3 s each on 4 vCPUs (AMD EPYC), summing to 20 s.", "Its runs, timed or not, include those on the perfect crystal, and any on an element, but not those behind its hull of competing phases."]}}